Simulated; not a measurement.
{"formula": "NpO3", "space_group": "I4/mcm", "property": "electric field gradients and quadrupole couplings", "method": {"name": "r²SCAN+U (U = 1 eV on Np)", "program": "dft", "known_error": "In our tests on 74 crystals, none a known magnet or with a U, 83 quadrupole couplings lay typically 10% from the measured ones, but small ones can be far off, and in four salts with nearly degenerate d orbitals Fe's Mössbauer splittings were mostly 1.6 to 3 times too large."}, "notes": ["The gradients are for atoms at rest. Vzz is the tensor's principal value of largest size. A coupling is the size of eQVzz/h, for the isotope's tabulated quadrupole moment Q (Stone, IAEA, INDC(NDS)-0833, 2021). A site's number counts its element's sites in the structure's order.", "Spin–orbit coupling is left out, which can move the gradients at and beside Np. In our tests it moved some heavy elements' by next to nothing, and Bi's in Bi₂Se₃ by over half.", "The gradients are those of the magnetic state, whose order, uneven filling of the orbitals or slight distortion can give a site a gradient or an asymmetry that the structure's symmetry forbids. Where it makes a site's atoms differ, the largest is given. An NQR line leaves out the hyperfine field of that order, which would split it.", "The remaining notes are on the crystal's structure and ground state.", "The ground state's moments on neptunium are the spins alone, without the orbital moments that spin–orbit coupling brings. The real moments on neptunium, and their order, may be quite different, or they may vanish.", "With spin–orbit coupling a gap in r²SCAN+U is usually too narrow, so it needn't be nearer the real one than the gap without.", "r²SCAN+U can choose the wrong magnetic order, or give one to a crystal that really has none."], "caution": "Some of these results are doubtful; see the notes after them.", "values": {"sites": {"Np": {"Vzz_1e21_V_per_m2": null}, "O1": {"Vzz_1e21_V_per_m2": 5.44, "asymmetry": 0.0, "Vzz_axis": "along c (towards a neighbouring Np)", "isotope": "17O", "quadrupole_coupling_size_MHz": 3.37, "highest_NQR_line_MHz": 1.01}, "O2": {"Vzz_1e21_V_per_m2": 5.41, "asymmetry": 0.24, "Vzz_axis": "at right angles to c (towards a neighbouring Np)", "isotope": "17O", "quadrupole_coupling_size_MHz": 3.35, "highest_NQR_line_MHz": 0.992}}}, "structure": {"cell": {"a": 5.908, "c": 8.252}, "sites": [["Np", "4d", 0, 0.5, 0], ["O", "4b", 0, 0.5, 0.25], ["O", "8h", 0.2225, 0.7225, 0]], "relaxed_in": "r²SCAN+U (U = 1 eV on Np)", "starting_structure": "a guess, made by putting other elements into another crystal's structure, and relaxing or resizing it with learned potentials"}, "ground_state": {"method": "r²SCAN+U", "program": "dft", "energy_above_hull_meV_per_atom": 0, "magnetic_order": "antiferromagnetic"}, "notes_on_the_results": {"notes": ["In 10²¹ V/m², Vzz comes out as +46.3 (asymmetry 0.96) at Np. That isn't given as a value, since the f shell may be partly filled, and this calculation can't be relied on for which of its orbitals are filled.", "By Löwdin's projections, O1's p orbital along the axis of Vzz holds 1.43 electrons, and the two across it 1.62 each on average; O2's p orbital along the axis of Vzz holds 1.42 electrons, and the two across it 1.59 each on average. These counts move charge from anions to cations, so they compare only between sites with like neighbours, and to about 0.03 electron. In our tests an imbalance of under 0.2 electron followed the gradient poorly.", "Where the asymmetry is near 1, Vzz's sign and axis say little.", "The remaining notes are on the crystal's structure and ground state.", "The electrons with a U may settle in several states, and this is the lowest that a search found in this cell."]}, "run_times": {"this_property": ["r²SCAN+U single point with electric field gradients (8 atoms, 7×7×7 k-mesh, spin-polarised): 41 s on 4 vCPUs (AMD EPYC).", "r²SCAN+U single point (8 atoms, 7×7×7 k-mesh, spin-polarised): 40 s on 4 vCPUs (AMD EPYC).", "Together these used 5.4 vCPU-minutes."]}}